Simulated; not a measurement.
{"formula": "IrAuZn", "space_group": "P4/nmm", "property": "Mössbauer parameters", "of": {"nucleus": "193Ir"}, "method": {"name": "r²SCAN", "program": "dft", "known_error": "These runs use's own PAW data, which differ from the ground state's."}, "notes": ["Spin–orbit coupling is left out, which can move the gradients at and beside Ir and Au. In our tests it moved some heavy elements' by next to nothing, and Bi's in Bi₂Se₃ by over half."], "values": {"sites": {"Ir": {"isomer_shift_mm_per_s": -0.27, "quadrupole_splitting_mm_per_s": 0.22, "Vzz_1e21_V_per_m2": 1.44, "asymmetry": 0, "Vzz_axis": "along c"}}}, "structure": {"origin_choice": 2, "cell": {"a": 2.775, "c": 11.774}, "sites": [["Ir", "2c", 0.25, 0.25, 0.0769], ["Au", "2c", 0.25, 0.25, 0.3992], ["Zn", "2c", 0.25, 0.25, 0.768]], "relaxed_in": "r²SCAN", "starting_structure": "a calculated one from the Alexandria database"}, "ground_state": {"method": "r²SCAN", "program": "dft", "energy_above_hull_meV_per_atom": 26, "magnetic_order": "none"}, "notes_on_the_results": {"notes": ["The parameters are for atoms at rest. Velocities are for the γ ray of 73 keV. The splitting has the sign of eQVzz, for the ground level's tabulated quadrupole moment Q of +751 mb (Stone, IAEA, INDC(NDS)-0833, 2021).", "At Ir, a coarser mesh of k-points changes the quadrupole splitting by 0.02 mm/s.", "By Löwdin's projections in the DFT code, Ir's d orbitals hold 8.10 electrons, and dxy + dx²−y² − (dxz + dyz)/2 − dz² is −0.13, with z along the axis of Vzz. These counts move charge from anions to cations, so they compare only between sites with like neighbours, and to about 0.03 electron. A positive imbalance makes Vzz more positive, but uneven p orbitals, which aren't counted, often outweigh it.", "The isomer shift is against Ir metal, from the density at the nucleus by a straight line that is fitted to the measured shifts of 7 sites. So few sites make the known error itself unsure, and five of them are complex ions, which we calculated in salts of our own choice."]}, "run_times": {"this_property": ["r²SCAN single point with electric field gradients (6 atoms, 4,410 k-points): 28 s on 4 vCPUs (Intel Xeon).", "r²SCAN single point with electric field gradients on a coarser k-mesh as a check (6 atoms, 2,048 k-points): 18 s on 4 vCPUs (Intel Xeon).", "r²SCAN single point (6 atoms, 972 k-points): 20 s on 4 vCPUs (AMD EPYC).", "Together these used 4.4 vCPU-minutes."]}}